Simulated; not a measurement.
{"formula": "WNi6Zn", "space_group": "P4/mmm", "property": "optical response and colour of a metal", "method": {"name": "r²SCAN", "program": "dft", "known_error": "In our tests on 21 metals, its reflectance near 633 nm missed the measured one by 4 percentage points in the median, but by 19 to 28 in copper, TiN and AuAl₂, and in an earlier test by 38 in VN."}, "notes": ["The spectrum is that of independent particles, without local fields or spin–orbit coupling. The free electrons' damping isn't calculated, but taken as 0.1 eV. The transitions between bands are smeared by 0.1 eV, and their lifetimes, which would smooth peaks and dips, are left out.", "A reflectance is a flat surface's at normal incidence, and the colour is that of its mirror reflection in daylight. They and ε are means over polarisations. The film is free-standing and has that mean ε, and the sunlight is AM1.5G. The sphere is far smaller than the wavelength, and a value for a range is a mean over photon energy.", "The lowest plasmon is taken as the first energy at which ε₁ rises through zero with an ε₂ under 2, or under 5 if that zero is sharp."], "values": {"unscreened_plasma_energy_of_free_electrons_eV": 2.2, "least_unscreened_plasma_energy_over_polarisations_eV": 2.12, "polarisation_of_plasmon_and_onset": "none, as they are those of the mean ε", "lowest_plasmon_eV": null, "interband_onset_eV": null, "reflectance_percent": {"450 nm": 64, "550 nm": 63, "633 nm": 67, "650 nm": 68}, "permittivity_at_633_nm": {"ε1": -8.6, "ε2": 38}, "interband_ε2": {"0.5 eV": 21, "0.75 eV": 82, "1 eV": 64, "1.25 eV": 54, "1.5 eV": 60, "2 eV": 36, "3 eV": 19, "5 eV": 6.9}, "plasmonic_quality_−ε1/ε2_at_633_nm": 0.23, "colour_CIELAB": {"L*": 84, "a*": 2, "b*": 0, "C*": 2}, "sunlight_absorbed_by_an_opaque_piece_percent": 34, "daylight_through_a_10_nm_film_percent": 13, "width_of_hyperbolic_range_eV": 0.0, "absorption_of_a_small_sphere_in_water_um2_per_um3": {"400 to 700 nm": 9.7, "700 to 1350 nm": 2.3}, "mean_interband_ε2_from_800_to_2500_nm": 59}, "structure": {"cell": {"a": 3.574, "c": 7.056}, "sites": [["W", "1a", 0, 0, 0], ["Ni", "1c", 0.5, 0.5, 0], ["Ni", "1d", 0.5, 0.5, 0.5], ["Ni", "4i", 0, 0.5, 0.2481], ["Zn", "1b", 0, 0, 0.5]], "relaxed_in": "r²SCAN", "starting_structure": "a calculated one from the Open Quantum Materials Database"}, "ground_state": {"method": "r²SCAN", "program": "dft", "energy_above_hull_meV_per_atom": 0, "magnetic_order": "none"}, "notes_on_the_results": {"notes": ["The DFT code found the electrons' ground state again for the spectrum, with its own PAW datasets, at the structure that an earlier build had relaxed. Since the spectrum nears the absorption edge of a shell in those datasets' cores, the DFT code then generated new datasets on the fly, with more valence electrons, and repeated the SCF. The spectrum is from those. The spectrum's ε₁ includes, at each photon energy, the part from the empty bands above those that are summed, and from the atoms' cores where their datasets allow that.", "The free electrons' plasma energy is 2.20 eV (2.2 across c and 2.1 along c). The mean ε₁ first rises through zero at 0.24 eV, but with an ε₂ of 43 that is too damped to count as a plasmon. The mean ε has no plasmon up to 24 eV.", "Up to 8 eV, the mean ε₂ of the transitions between bands has a local peak of 85 at 0.8 eV. It is already over 1 at 0.3 eV, the lowest energy that is looked at, so no onset is given.", "At 633 nm, depending on the polarisation, it reflects 67% across c and 69% along c, a contrast of 3 points by the unrounded values.", "The absorption of a small sphere of it in water has no strong, clear peak between 0.5 and 5 eV, but rises to 78 μm² per μm³ by 5 eV. The sphere's plasmon needs ε₁ near −3.5 and a small ε₂.", "From 1.55 eV to 1.66 eV, ε₁ is negative for one polarisation and positive for another, and that is the widest of several such stretches. But to count as hyperbolic it has to be larger in size than ε₂ in both, and no such range is 0.05 eV wide. Within that stretch it comes nearest at 1.64 eV, where ε is −2.6 + 51i across c and 3.8 + 73i along c."]}, "run_times": {"this_property": ["r²SCAN single point with independent-particle optics (8 atoms, 648 k-points, 68 empty bands, k·p interpolation between 324 of the k-points): 47 s on 16 vCPUs (Intel Xeon)."]}}